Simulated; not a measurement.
{"formula": "ScNbIr2Sb2", "space_group": "Pmn2_1", "property": "Seebeck coefficient against doping and temperature", "of": {"carriers": "electrons"}, "method": {"name": "Boltzmann equation at a constant relaxation time, on r²SCAN's bands with spin–orbit coupling", "program": "The DFT code and BoltzTraP2 26.3.1", "known_error": "In our tests on 18 doped crystals with gaps under 1 eV in r²SCAN, it missed 76 measured coefficients by 24 μV/K in the median, and nine in ten by under 100. Our checks add no k-points between the lines that a note describes, so a value can occasionally be off by several times what they show, above all where many bands cross near an edge, as in a supercell."}, "notes": ["In an intermetallic compound of a transition metal, HSE06 can make the gap far too wide.", "The undoped values hang on the gap, and the coefficient above all on the assumption that electrons and holes have the same relaxation time. At 300 K they hold only for a perfect crystal, since a real one's defects can outnumber so few carriers.", "Each mass is that of one parabolic band with as many electrons and the same conductivity or Seebeck coefficient. Those are of the electrons alone, and count the undoped crystal's own among them.", "The values without an axis are for grains of all orientations side by side.", "While one sign of carrier conducts, the coefficient depends on how the relaxation time changes with energy, and not on its length. The second set of values has scattering in proportion to the density of states, which in doped crystals missed measurements by more, nearly always falling short, and sometimes had the wrong sign.", "The highest power factor is sought among the dopings of 10¹⁷ to 10²¹ per cm³ that give the coefficient the carriers' own sign, and leave the Fermi level within 0.5 eV of the gap.", "Doping only moves the Fermi level in the static crystal's bands, which is crude at 10²¹ per cm³. Phonon drag and polarons are left out, and whether the crystal can be so doped or so heated isn't calculated."], "caution": "Some of these results are doubtful; see the notes after them.", "values": {"net_doping_per_cm3": [1e+18, 1e+19, 1e+20, 1e+21], "seebeck_coefficient_microvolt_per_K": {"300 K": [-485, -292, -128, -34], "600 K": [-444, -392, -207, -65], "900 K": [-105, -318, -255, -91]}, "seebeck_coefficient_with_scattering_by_density_of_states_microvolt_per_K": {"300 K": [-408, -219, -79, -21], "600 K": [-398, -320, -144, -32], "900 K": [-85, -263, -191, -45]}, "seebeck_coefficient_by_axis_microvolt_per_K": {"a": {"300 K": [-485, -292, -132, -38], "600 K": [-328, -395, -214, -71], "900 K": [68, -229, -261, -98]}, "b": {"300 K": [-480, -286, -117, -9], "600 K": [-548, -370, -180, -37], "900 K": [-412, -391, -225, -76]}, "c": {"300 K": [-487, -294, -130, -36], "600 K": [-501, -396, -212, -66], "900 K": [-234, -369, -259, -89]}}, "conductivity_over_relaxation_time_1e18_per_ohm_m_s": {"300 K": [0.044, 0.43, 4.1, 31], "600 K": [0.051, 0.39, 3.8, 30], "900 K": [0.31, 0.47, 3.4, 27]}, "conductivity_over_relaxation_time_by_axis_1e18_per_ohm_m_s": {"a": {"300 K": [0.043, 0.42, 4.0, 34], "600 K": [0.056, 0.39, 3.8, 33], "900 K": [0.45, 0.55, 3.6, 30]}, "b": {"300 K": [0.025, 0.24, 2.2, 8.8], "600 K": [0.023, 0.2, 1.8, 8.5], "900 K": [0.088, 0.19, 1.4, 8.2]}, "c": {"300 K": [0.064, 0.64, 6.1, 50], "600 K": [0.072, 0.59, 5.7, 48], "900 K": [0.39, 0.69, 5.3, 43]}}, "undoped_seebeck_coefficient_microvolt_per_K": {"300 K": -34, "600 K": -54, "900 K": -63}, "undoped_seebeck_coefficient_with_scattering_by_density_of_states_microvolt_per_K": {"300 K": -230, "600 K": -80, "900 K": -50}, "undoped_seebeck_coefficient_by_axis_microvolt_per_K": {"a": {"300 K": 379, "600 K": 186, "900 K": 109}, "b": {"300 K": -967, "600 K": -588, "900 K": -408}, "c": {"300 K": -312, "600 K": -228, "900 K": -200}}, "undoped_conductivity_over_relaxation_time_1e18_per_ohm_m_s": {"300 K": 5.7e-05, "600 K": 0.031, "900 K": 0.31}, "undoped_conductivity_over_relaxation_time_by_axis_1e18_per_ohm_m_s": {"a": {"300 K": 8.6e-05, "600 K": 0.046, "900 K": 0.46}, "b": {"300 K": 1.8e-05, "600 K": 0.0087, "900 K": 0.08}, "c": {"300 K": 6.8e-05, "600 K": 0.037, "900 K": 0.38}}, "undoped_carriers_of_each_sign_per_cm3": {"300 K": 680000000000000.0, "600 K": 4.2e+17, "900 K": 4.8e+18}, "fermi_level_above_the_conduction_band_bottom_eV": {"300 K": [-0.08, -0.01, 0.08, 0.29], "600 K": [-0.21, -0.1, 0.04, 0.29], "900 K": [-0.25, -0.19, -0.01, 0.26]}, "conductivity_mass_in_electron_masses": {"300 K": [0.64, 0.65, 0.69, 0.91], "600 K": [0.71, 0.72, 0.74, 0.95], "900 K": [0.8, 0.8, 0.82, 1.0]}, "seebeck_mass_in_electron_masses": {"300 K": [0.94, 0.95, 1.1, 1.1], "600 K": [1.1, 1.1, 1.1, 1.1], "900 K": [1.1, 1.1, 1.1, 1.1]}, "highest_power_factor_over_relaxation_time_1e10_W_per_m_K2_s": {"300 K": 6.7, "600 K": 18, "900 K": 29}, "doping_at_that_power_factor_per_cm3": {"300 K": 1e+20, "600 K": 3e+20, "900 K": 4e+20}, "seebeck_coefficient_at_that_power_factor_microvolt_per_K": {"300 K": -119, "600 K": -138, "900 K": -158}, "gap_of_these_bands_eV": 0.54}, "structure": {"cell": {"a": 4.424, "b": 8.835, "c": 6.245}, "sites": [["Sc", "2a", 0, 0.1246, 0], ["Nb", "2a", 0, 0.6238, 0.0133], ["Ir", "2a", 0, 0.3851, 0.2717], ["Ir", "2a", 0, 0.8622, 0.2421], ["Sb", "2a", 0, 0.1197, 0.4971], ["Sb", "2a", 0, 0.6308, 0.5179]], "relaxed_in": "r²SCAN", "starting_structure": "a calculated one from the Open Quantum Materials Database"}, "ground_state": {"method": "r²SCAN", "program": "dft", "energy_above_hull_meV_per_atom": 0, "magnetic_order": "none"}, "notes_on_the_results": {"notes": ["The undoped crystal's own electrons and holes change the coefficient by 10 μV/K or more up to 10¹⁸ per cm³ at 600 K and up to 10¹⁹ at 900 K, and the second set's often at heavier doping and lower temperature too. Those values hang on the gap, and on giving electrons and holes the same relaxation time. HSE06 gives these bands a gap of 0.94 eV.", "The bands have a gap of 0.54 eV, against a gap of 0.62 eV without spin–orbit coupling.", "Within 0.3 eV of their bottom, the conduction bands have minima at a point near k = (0.44, 0, 0) (2 valleys, in one spin–orbit branch), at a point near k = (0.46, 0, 0) (2 valleys, in one spin–orbit branch, 0.03 eV higher) and at the zone-boundary point k = (0.5, 0, 0) (one valley, 0.05 eV higher). Here k is in the reciprocal axes of the conventional cell. Valleys with a barrier of under 15 meV between them count as one. Where the coupling parts the spins, a valley that is named for a point may lie beside it. Where two bands cross, the interpolation can make the crossing look like a valley.", "The sums count the calculated bands' states within 1.2 eV of the band edges, with BoltzTraP2's limit on the Fermi function's argument (fd._FD_XMAX) set to 60. For the second set, our script finds the mean squared velocity at each energy in bins of 0.005 meV, on up to eight randomly shifted k-meshes.", "BoltzTraP2 interpolated the bands from 500 k-points that symmetry leaves distinct, and misses further points near the edges by about 1 meV. The crystal's lattice planes lie up to 8.8 Å apart, so each k-point near a band edge was put on a line of 12 across the zone, at right angles to those planes. As a check, the sums were repeated with lines of half as many, and with a Fourier series that is smoother from one line to the next, each time with other random shifts. That changes the given tables of Seebeck coefficients and conductivities by 4% or less, with a coefficient's size taken as at least 86 μV/K and at most 500.", "The remaining notes are on the crystal's structure and ground state.", "Without spin–orbit coupling, a narrow gap in r²SCAN of a compound of Sb, Te, Hg or Tl can be too wide as well as too narrow."]}, "run_times": {"this_property": ["r²SCAN+SOC single point with band energies, 4 runs (12 atoms, 80 k-points): from 37 s (bands at 4 k-points) to 2.6 min (bands at 142 k-points) on 16 vCPUs (Intel Xeon), summing to 6.5 min.", "r²SCAN+SOC single point with band energies, 2 runs (12 atoms, 80 k-points): 82 s (bands at 127 k-points) and 98 s (bands at 128 k-points) on 16 vCPUs (Intel Xeon).", "BoltzTraP2, band interpolation and Boltzmann transport, 3 runs (12 atoms, 22 bands): from 38 s to 61 s (both of those: 500 irreducible k-points) on 4 vCPUs (AMD EPYC), summing to 2.6 min.", "BoltzTraP2, band interpolation and search for valleys (12 atoms, 22 bands, 251 irreducible k-points): 10 s on 4 vCPUs (AMD EPYC).", "Together these used 2.7 vCPU-hours."]}}